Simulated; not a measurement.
{"formula": "Bi2WO6", "space_group": "Aea2", "property": "electronic permittivity and Born charges", "method": {"name": "HSE06 perturbation theory, with the ions held, on the structure from r²SCAN", "program": "dft", "known_error": "In our tests of HSE06 on 19 crystals without moments, the electronic permittivity was typically 2% from the measured one, and at worst 35% too low."}, "notes": ["The indices and the reflectance, at normal incidence, hold well below the gap and above the vibrations, and the polarisability is by Clausius and Mossotti's relation. A single permittivity is a mean over directions, and the single index and the reflectance follow from the mean electronic permittivity. The principal indices are listed lowest first, and the birefringence is their spread.", "Tensors have x along a and y in the plane of a and b, and a Born tensor is that of the atom at its site's listed position, with a row for each direction of the field. An element's sites are numbered in the structure's order.", "The values leave out spin–orbit coupling."], "caution": "Some of these results are doubtful; see the notes after them.", "structure": {"cell": {"a": 5.496, "b": 16.562, "c": 5.518}, "sites": [["Bi", "8b", 0.0246, 0.1733, 0], ["W", "4a", 0, 0, 0.463], ["O", "8b", 0.0774, 0.1071, 0.3889], ["O", "8b", 0.2341, 0.2494, 0.7131], ["O", "8b", 0.2434, 0.4795, 0.1703]], "relaxed_in": "r²SCAN", "starting_structure": "a calculated one from the Materials Project"}, "values": {"electronic_permittivity": 5.35, "refractive_index": 2.31, "principal_refractive_indices": [2.284, 2.324, 2.329], "birefringence": 0.044, "reflectance_below_the_gap": 0.157, "electronic_polarisability_Å3_per_formula_unit": 17.7, "electronic_permittivity_tensor": [[5.4, 0, 0], [0, 5.42, 0], [0, 0, 5.22]], "born_charges_e": [{"site": "Bi", "mean": 4.67, "tensor": [[4.74, -0.41, -0.3], [-0.82, 4.41, -0.51], [-0.27, -0.02, 4.87]]}, {"site": "W", "mean": 7.6, "tensor": [[8.05, 0.52, 0], [0.43, 8.11, 0], [0, 0, 6.63]]}, {"site": "O1", "mean": -2.97, "tensor": [[-2.14, -1.23, -0.02], [-1.16, -4.51, 1.3], [-0.28, 0.68, -2.27]]}, {"site": "O2", "mean": -2.87, "tensor": [[-3.0, 0.6, -0.16], [0.3, -2.61, 0.33], [0.21, 0.26, -2.98]]}, {"site": "O3", "mean": -2.63, "tensor": [[-3.63, 0.42, -2.11], [0.39, -1.35, 0.24], [-2.02, 0.32, -2.92]]}]}, "ground_state": {"method": "r²SCAN", "program": "dft", "energy_above_hull_meV_per_atom": 0, "magnetic_order": "none"}, "notes_on_the_results": {"notes": ["The field's k-mesh was a little too coarse. So the response is corrected by two thirds of the change that r²SCAN shows from that mesh to a converged one, since HSE06's electronic permittivity changed by about that share in our tests. Uncorrected, its mean is 5.31.", "The structure's stability wasn't tested in HSE06. In r²SCAN a vibration at Γ is imaginary, at 33i cm⁻¹.", "The remaining notes are on the crystal's structure and ground state.", "Without spin–orbit coupling, a wide gap in r²SCAN of an oxide of Bi is typically within about 10% of the measured edge of absorption."]}, "run_times": {"this_property": ["HSE06 single point (18 atoms, 24 k-points): 1.8 min on 16 vCPUs (AMD EPYC).", "HSE06 DFPT permittivity and Born charges with their ground state (18 atoms, 24 k-points): 21 min on 16 vCPUs (AMD EPYC).", "r²SCAN DFPT permittivity and Born charges with their ground state, 2 runs (18 atoms): 1.7 min (24 k-points) and 3.1 min (75 k-points, 144-point k-mesh for the field's response in a reduced basis) on 16 vCPUs (AMD EPYC).", "Together these used 7.4 vCPU-hours."]}}